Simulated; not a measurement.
{"property": "core-level binding energies and their shifts (XPS)", "surface": "bare θ-TaN(0001), ending in Ta", "species": "MoO2Cl2 (dichlorodioxomolybdenum), after a reaction on the surface. It is split into ClMo (bonded to the surface's Ta), 2 × O (bonded to the surface's Ta) and Cl (bonded to the surface's Ta). Within the adsorbate 2 Mo–O and 1 Mo–Cl bonds opened.", "structure_from": "r²SCAN+rVV10 in our DFT code relaxed it, after a search with a learned potential. That search was for the whole adsorbate and met this product on the way, so other products may lie lower, and the barrier to it wasn't calculated. In that functional it lies at -9.58 eV from the clean slab and the free adsorbate.", "series": ["Core levels of the products of the adsorption of compounds of Mo on bare θ-TaN(0001), ending in Ta, changing the ligands", "Core levels of the products of the adsorption of MoO2Cl2 on the bare close-packed faces of TiN, TaN and WC, changing the compound"], "slab": "The slab was cut from the bulk crystal, with 7 atomic layers, and Ta outermost on both sides. The lowest 3 are held at the bulk's places. Here its cell has 48 Ta, 36 N, Mo, 2 O and 2 Cl in all, on 0.89 nm², which makes 1.12 of the added species per nm². θ-TaN has the structure of WC, and isn't the usual hexagonal phase, ε. Barrier films are mostly cubic or amorphous. The clean face is metastable, as a rearranged form of a slab of 84 atoms lies about 2.9 eV lower in r²SCAN+rVV10.", "definition": "A binding energy is the energy that takes one electron out of that atom's core shell, with the other electrons relaxed and the nuclei held, as in the main line of an X-ray photoelectron spectrum (XPS). It counts from the Fermi level. For a shift from a gas, the clean face's work function is added. A shift is this line less the other, so that a positive one is a higher binding energy. Its initial-state part is the change in the depth of the shell's Kohn–Sham level without a hole, and its final-state part is the rest, which is negative where the hole is better screened. Satellites, multiplets and vibrations are left out.", "method": "Plane-wave PAW DFT in VASP 6.6.1, in r²SCAN, RPBE and PBEsol, all on that one structure, with a cutoff of 450 eV, real-space projectors, Gaussian smearing of 0.15 eV, a shifted 3×3 mesh, and the Coulomb kernel cut off across the vacuum. The PAW files are Ta_pv, N_GW, Mo_sv, O and Cl_GW. Each energy is the difference of two self-consistent total energies, with and without the hole (ΔSCF). The hole is spherical and has no spin, and the rest of the core is frozen. The runs have no spin. The electron goes to the Fermi level. Our own classical correction, for a charge and its mirror image with the calculated dipole, takes out the repulsion of the hole's periodic images. Charges are Bader's, from critic2, and count the hole's own. They're only a rough guide to a shift, since a hole makes its atom's basin swell, and the border between two atoms of one element moves easily. So a species' gain of Bader electrons overstates what the hole draws from the slab, most of all where its atom is bonded to the surface. A bond here is a distance within about 0.4 Å of the sum of two covalent radii.", "scale": "The calculation gives only differences, so each functional is made to match one measured line of each element, which no shift depends on: Mo 3d5/2 at 227.9 eV from the Fermi level in molybdenum (as given by the X-Ray Data Booklet); Cl 2p3/2 at 207.39 eV in HCl gas (as given by Beach, 1985); O 1s at 539.9 eV in H2O gas (as given by Ozaki et al., 2016); Ta 4f7/2 at 21.6 eV from the Fermi level in tantalum (as given by the X-Ray Data Booklet); N 1s at 405.52 eV in NH3 gas (as given by Jana and Herbert, 2023).", "known_errors": "Our lab check was on faces of metals, clean and with atoms or small molecules. r²SCAN missed 19 measured shifts of the substrate's own top atoms by 0.07 eV on average, or 20% of their mean size (RPBE by 0.06 eV and PBEsol by 0.06 eV), and by 0.1 at most, and had the right sign in 15 of the 15 of 0.2 eV or more. It missed 34 binding energies by 0.20 eV on average, or 0.05% (RPBE by 0.26 eV and PBEsol by 0.27 eV), and by 0.7 at most. In a change of those from one species or surface to another it missed by 0.29 eV, or 23% of the changes' mean size. That met our own marks. It had no case like this one, with such a species on this sort of substrate, so these values' errors may be larger. A transition metal's own line in a compound is less sure: r²SCAN missed 6 measured shifts of Ti, Cr, Fe and Co between gases by 0.45 eV on average, or 18% (HSE06 by 0.30 eV). The scale of Mo and Ta is set in a metallic crystal, and carries over to other materials less well. On such scales r²SCAN's binding energies of gases were off from measurements by -0.1 to +0.1 eV for Sn, -1.2 to -0.3 eV for Ti, -1.1 to -0.3 eV for Cr, +0.3 to +0.4 eV for Fe and +0.2 to +0.9 eV for Co (at most 0.3%), and no other element was tested. A distance between such a line and another element's has that error too, and shifts between like compounds should be surer. On the molecules by which we chose the PAW files, r²SCAN's shifts differed on average from those of all-electron PySCF, whose whole core relaxes, by 0.17 eV for Mo (3%; 4 molecules; 0.04 eV in the final-state part alone), 0.09 eV for Cl (3%; 7 molecules; 0.03 eV in the final-state part alone), 0.03 eV for O (2%; 8 molecules; 0.05 eV in the final-state part alone), 0.19 eV for Ta (6%; 3 molecules; 0.07 eV in the final-state part alone) and 0.04 eV for N (1%; 8 molecules; 0.02 eV in the final-state part alone). In tests on Al, Cu or Ru, a line moved by 0.02 eV on average and 0.07 at most with the holes twice as far apart, at the same coverage (6 holes, in PBEsol); by 0.01 eV on average and 0.02 at most with a finer k-mesh (6 holes, in PBEsol); by 0.04 eV on average and 0.14 at most with a cutoff of 600 eV and exact projectors (6 holes, in r²SCAN). At the top of a tall species the holes' distance moved one by 0.11 eV. No thicker slab of a metal was tested. No shift of a surface species from a free molecule was checked against measurements, and such a one also has the error of the face's vacuum level. The lines are for this coverage, and include the field of the species in the other cells. In three PBEsol tests outside metals, a quarter of the coverage moved a line by 0.14 to 0.37 eV, or 14 to 27% of the species' change to the vacuum level. A line also depends on its structure: bonds 0.02 Å shorter moved one molecule's Hf 4f by 0.22 eV.", "not_calculated": "The lines of 2 further sorts of atom in or beside the species.", "substrate": {"about": "Its own lines are of a hole in a supercell of 128 atoms of the bulk crystal, at the slab's calculated lattice. The scales' crystals have lattices of their own, so even a pure metal's line can differ a little from the one that sets its scale.", "binding_energy_eV": {"Ta 4f7/2": {"r²SCAN": 23.52, "RPBE": 23.37, "PBEsol": 23.3}, "N 1s": {"r²SCAN": 397.9, "RPBE": 398.02, "PBEsol": 398.23}}, "clean_face's_work_function_eV": {"r²SCAN": 5.14, "RPBE": 4.93, "PBEsol": 5.16}, "work_function_with_the_species_in_r²SCAN_eV": 4.12}, "lines": [{"line": "Mo 3d5/2", "atom": "Mo1", "which_is": "Mo in ClMo, bonded to Cl, and to 3 Ta of the surface", "atoms_like_it_with_itself": 1, "bond_lengths_ang": {"Cl": [2.58], "surface Ta": [2.5, 2.57, 2.71]}, "height_over_the_clean_face's_outermost_heavy_atom_ang": 1.9, "binding_energy_eV": {"r²SCAN": 227.06, "RPBE": 227.01, "PBEsol": 227.02}, "shifts": [{"from": "free MoO2Cl2's Mo bonded to 2 O and 2 Cl", "eV": {"r²SCAN": -7.41, "RPBE": -7.21, "PBEsol": -6.96}, "initial-state_part_in_r²SCAN_eV": -3.43, "final-state_part_in_r²SCAN_eV": -3.98}], "in_r²SCAN": {"bader_charge_without_and_with_the_hole_e": [-0.03, -0.29], "species'_gain_of_bader_electrons_with_the_hole": 1.21, "correction_for_the_hole's_images_already_included_eV": 0.0}}, {"line": "Cl 2p3/2", "atom": "Cl2", "which_is": "Cl, bonded to 3 Ta of the surface", "atoms_like_it_with_itself": 1, "bond_lengths_ang": {"surface Ta": [2.5, 2.52, 2.54]}, "height_over_the_clean_face's_outermost_heavy_atom_ang": 1.8, "binding_energy_eV": {"r²SCAN": 200.07, "RPBE": 200.14, "PBEsol": 200.19}, "shifts": [{"from": "free MoO2Cl2's Cl bonded to Mo", "eV": {"r²SCAN": -1.33, "RPBE": -1.35, "PBEsol": -1.22}, "initial-state_part_in_r²SCAN_eV": 1.22, "final-state_part_in_r²SCAN_eV": -2.55}], "in_r²SCAN": {"bader_charge_without_and_with_the_hole_e": [-0.64, -0.1], "species'_gain_of_bader_electrons_with_the_hole": 0.56, "correction_for_the_hole's_images_already_included_eV": -0.01}}, {"line": "O 1s", "atom": "O3", "which_is": "O, bonded to 3 Ta of the surface", "atoms_like_it_with_itself": 2, "bond_lengths_ang": {"surface Ta": [2.04, 2.05, 2.08]}, "height_over_the_clean_face's_outermost_heavy_atom_ang": 1.2, "binding_energy_eV": {"r²SCAN": 530.38, "RPBE": 530.47, "PBEsol": 530.68}, "shifts": [{"from": "free MoO2Cl2's O bonded to Mo", "eV": {"r²SCAN": -2.87, "RPBE": -2.84, "PBEsol": -2.63}, "initial-state_part_in_r²SCAN_eV": -0.39, "final-state_part_in_r²SCAN_eV": -2.48}], "in_r²SCAN": {"bader_charge_without_and_with_the_hole_e": [-1.2, -0.78], "species'_gain_of_bader_electrons_with_the_hole": 0.65, "correction_for_the_hole's_images_already_included_eV": 0.0}}, {"line": "Cl 2p3/2", "atom": "Cl4", "which_is": "Cl in ClMo, bonded to Mo, and to 3 Ta of the surface", "atoms_like_it_with_itself": 1, "bond_lengths_ang": {"Mo": [2.58], "surface Ta": [2.51, 2.59, 2.62]}, "height_over_the_clean_face's_outermost_heavy_atom_ang": 1.9, "binding_energy_eV": {"r²SCAN": 200.57, "RPBE": 200.59, "PBEsol": 200.63}, "shifts": [{"from": "free MoO2Cl2's Cl bonded to Mo", "eV": {"r²SCAN": -0.83, "RPBE": -0.9, "PBEsol": -0.78}, "initial-state_part_in_r²SCAN_eV": 1.9, "final-state_part_in_r²SCAN_eV": -2.73}], "in_r²SCAN": {"bader_charge_without_and_with_the_hole_e": [-0.71, -0.21], "species'_gain_of_bader_electrons_with_the_hole": 0.66, "correction_for_the_hole's_images_already_included_eV": 0.0}}, {"line": "Ta 4f7/2", "atom": "Ta5", "which_is": "surface Ta bonded to 3 N, and to 2 O and Cl of the species", "atoms_like_it_with_itself": 1, "bond_lengths_ang": {"N": [2.22, 2.22, 2.23], "species O": [2.08, 2.08], "species Cl": [2.52]}, "height_over_the_clean_face's_outermost_heavy_atom_ang": 0.0, "binding_energy_eV": {"r²SCAN": 23.47, "RPBE": 23.38, "PBEsol": 23.34}, "shifts": [{"from": "the substrate's own line", "eV": {"r²SCAN": -0.05, "RPBE": 0.01, "PBEsol": 0.04}, "initial-state_part_in_r²SCAN_eV": 0.19, "final-state_part_in_r²SCAN_eV": -0.24}], "in_r²SCAN": {"bader_charge_without_and_with_the_hole_e": [1.76, 1.24], "correction_for_the_hole's_images_already_included_eV": 0.0}}, {"line": "Ta 4f7/2", "atom": "Ta6", "which_is": "surface Ta bonded to 3 N, and to 2 Cl of the species", "atoms_like_it_with_itself": 1, "bond_lengths_ang": {"N": [2.24, 2.25, 2.26], "species Cl": [2.54, 2.62]}, "height_over_the_clean_face's_outermost_heavy_atom_ang": 0.0, "binding_energy_eV": {"r²SCAN": 23.09, "RPBE": 23.02, "PBEsol": 23.01}, "shifts": [{"from": "the substrate's own line", "eV": {"r²SCAN": -0.43, "RPBE": -0.35, "PBEsol": -0.3}, "initial-state_part_in_r²SCAN_eV": -0.05, "final-state_part_in_r²SCAN_eV": -0.38}], "in_r²SCAN": {"bader_charge_without_and_with_the_hole_e": [1.04, 0.49], "correction_for_the_hole's_images_already_included_eV": 0.0}}, {"line": "Ta 4f7/2", "atom": "Ta7", "which_is": "surface Ta bonded to 3 N, and to Mo and Cl of the species", "atoms_like_it_with_itself": 1, "bond_lengths_ang": {"N": [2.21, 2.21, 2.25], "species Mo": [2.5], "species Cl": [2.59]}, "height_over_the_clean_face's_outermost_heavy_atom_ang": 0.0, "binding_energy_eV": {"r²SCAN": 22.5, "RPBE": 22.45, "PBEsol": 22.43}, "shifts": [{"from": "the substrate's own line", "eV": {"r²SCAN": -1.03, "RPBE": -0.92, "PBEsol": -0.87}, "initial-state_part_in_r²SCAN_eV": -0.74, "final-state_part_in_r²SCAN_eV": -0.29}], "in_r²SCAN": {"bader_charge_without_and_with_the_hole_e": [1.01, 0.4], "correction_for_the_hole's_images_already_included_eV": 0.0}}, {"line": "Ta 4f7/2", "atom": "Ta8", "which_is": "surface Ta bonded to 3 N, and to O and Mo of the species", "atoms_like_it_with_itself": 2, "bond_lengths_ang": {"N": [2.25, 2.25, 2.27], "species O": [2.05], "species Mo": [2.57]}, "height_over_the_clean_face's_outermost_heavy_atom_ang": 0.0, "binding_energy_eV": {"r²SCAN": 22.73, "RPBE": 22.65, "PBEsol": 22.63}, "shifts": [{"from": "the substrate's own line", "eV": {"r²SCAN": -0.8, "RPBE": -0.71, "PBEsol": -0.68}, "initial-state_part_in_r²SCAN_eV": -0.59, "final-state_part_in_r²SCAN_eV": -0.21}], "in_r²SCAN": {"bader_charge_without_and_with_the_hole_e": [1.22, 0.63], "range_of_the_like_atoms'_initial-state_shifts_from_this_one_eV": [0.0, 0.09], "correction_for_the_hole's_images_already_included_eV": 0.0}}], "agreement_of_the_functionals": {"shifts_whose_sign_they_agree_on": 7, "shifts_whose_sign_they_disagree_on": 0, "other_shifts_within_0.1_eV_of_zero_in_one_or_more": 1, "their_mean_span": "0.18 eV, or 10% of the shifts' mean size"}, "clean_face's_top_atoms'_binding_energies_in_r²SCAN_eV": ["Ta bonded to 3 N, 0.0 Å deep: 22.60", "Ta bonded to 6 N, 2.9 Å deep: 23.29"], "structure": {"about": "In Å, with z along the outward normal. The atoms with lines are numbered, and the rest of the species and the slab's nearest atoms follow.", "cell_ang": [[10.15, 0.0, 0.0], [-5.075, 8.79, 0.0], [0.0, 0.0, 21.0]], "atoms": ["Mo1 0.00 0.00 0.00", "Cl2 -2.64 -4.12 -0.11", "O3 2.55 1.70 -0.75", "Cl4 0.09 -2.58 -0.03", "Ta5 1.64 3.14 -1.94", "Ta6 -0.85 -4.15 -1.90", "Ta7 -0.92 -1.21 -1.99", "Ta8 1.69 0.26 -1.93", "O -0.07 3.16 -0.75", "Ta 4.21 1.70 -1.94", "Ta -0.90 4.60 -1.93", "Ta -0.89 1.68 -1.93", "N -2.60 -1.21 -3.42", "N -0.04 0.24 -3.41", "N -0.03 3.19 -3.41", "N 2.52 1.73 -3.41", "N 2.50 4.63 -3.36", "N -0.02 -2.71 -3.40", "N -0.02 -5.62 -3.39", "N 2.51 -1.23 -3.41", "Ta -3.46 -2.64 -1.94", "Ta 1.72 -2.67 -1.93", "Ta -0.88 -1.23 -4.83", "Ta 1.66 3.18 -4.82", "Ta -3.40 0.24 -1.93", "Ta 1.63 -5.61 -1.95", "Ta 1.66 0.24 -4.82", "Ta -0.88 -4.15 -4.81", "Ta 4.24 -1.24 -1.95"]}, "run_times": ["the ground state of a slab in VASP, in PBEsol and then RPBE and then r²SCAN (89 atoms): 1,330 s on 16 vCPUs (Intel Xeon).", "a core hole of a slab in VASP, in PBEsol and then RPBE and then r²SCAN, 8 runs (89 atoms): 1,244 to 1,787 s each on 16 vCPUs (AMD EPYC, Intel Xeon)."]}